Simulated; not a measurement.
{"material": "amorphous Ti₃₀Cu₂₀Ni₂₀Nb₁₅Zr₁₅", "nominal_atomic_percent": {"Cu": 20.0, "Nb": 15.0, "Ni": 20.0, "Ti": 30.0, "Zr": 15.0}, "how_its_cells_were_made": "The learned potential PET-MAD-S 1.6 cooled 6 melts of about 100 atoms (starting temperature 1800 to 2300 K) at 14 to 18 K/ps, with its pressure corrected to DFT's, to 45% of their starting temperature, and then to 300 K in a few ps. VASP, in r²SCAN at one k-point, without spin, then relaxed each glass's atoms and volume at 0 K. So fast a quench leaves more disorder than a real glass has, and the composition may really crystallise or unmix.", "cell": "Number 4 of 6. One cell's values scatter about the glass's.", "atoms_in_the_cell": {"Cu": 21, "Nb": 15, "Ni": 20, "Ti": 30, "Zr": 15}, "structure": {"method": "A learned potential's quench, relaxed in r²SCAN by VASP.", "cubic_cell_side_angstrom": 11.652, "positions_angstrom": {"Cu": [[6.84, 2.91, 4.4], [8.49, 6.6, 7.42], [10.27, 10.88, 9.5], [10.45, 5.16, 5.71], [0.28, 1.13, 6.44], [0.82, 6.26, 5.01], [4.64, 3.89, 5.46], [4.78, 8.11, 6.31], [0.65, 10.06, 10.61], [2.3, 6.02, 11.12], [8.03, 11.03, 1.5], [9.49, 2.55, 6.11], [0.24, 7.49, 0.33], [2.13, 7.07, 1.8], [2.53, 10.78, 9.36], [8.19, 4.74, 5.81], [0.29, 2.59, 2.54], [2.43, 8.53, 11.47], [10.74, 8.35, 9.84], [1.0, 9.59, 1.55], [3.69, 9.2, 8.12]], "Nb": [[0.96, 1.12, 8.91], [9.89, 11.24, 6.09], [4.58, 9.79, 10.7], [4.68, 1.3, 4.41], [7.3, 7.76, 5.41], [3.86, 6.46, 8.53], [2.62, 2.59, 6.72], [10.45, 8.34, 5.5], [5.32, 11.26, 1.99], [10.95, 2.82, 10.09], [10.51, 10.44, 3.32], [11.32, 6.79, 7.52], [2.77, 11.16, 0.4], [6.76, 5.2, 0.27], [2.47, 5.18, 6.68]], "Ni": [[8.65, 4.3, 10.63], [7.51, 0.98, 6.35], [8.26, 9.62, 10.22], [9.75, 1.06, 2.02], [6.39, 5.33, 4.45], [4.65, 1.23, 11.51], [2.24, 1.97, 10.94], [10.82, 7.96, 2.66], [2.8, 4.77, 1.85], [3.28, 9.45, 5.0], [7.63, 4.58, 2.46], [5.08, 1.43, 7.04], [10.84, 1.12, 4.28], [0.78, 0.15, 2.69], [7.79, 10.03, 6.03], [5.09, 11.16, 8.64], [4.5, 6.24, 1.42], [0.78, 10.55, 5.17], [1.82, 1.38, 4.45], [4.56, 3.77, 8.12]], "Ti": [[6.68, 3.14, 6.97], [9.0, 0.92, 11.19], [2.05, 8.03, 6.53], [5.58, 10.77, 6.32], [3.88, 1.56, 9.19], [5.56, 9.44, 3.96], [0.27, 9.9, 7.66], [6.3, 5.19, 9.23], [8.33, 8.99, 3.38], [7.54, 11.36, 8.39], [11.64, 3.62, 7.66], [9.08, 6.22, 3.8], [1.21, 3.82, 0.31], [9.71, 1.34, 8.29], [2.9, 10.98, 3.33], [1.57, 7.82, 9.27], [4.02, 8.76, 1.83], [9.25, 9.01, 7.89], [6.42, 6.95, 2.78], [2.1, 4.08, 9.25], [8.44, 6.99, 9.99], [6.57, 11.49, 11.04], [5.84, 5.83, 6.7], [0.28, 3.31, 5.05], [5.1, 4.09, 2.81], [9.02, 4.26, 8.27], [1.24, 8.55, 3.81], [9.9, 3.47, 0.81], [2.52, 3.93, 4.01], [4.71, 7.07, 10.89]], "Zr": [[9.35, 3.16, 3.54], [2.74, 11.44, 6.69], [11.13, 5.6, 10.15], [6.83, 2.2, 1.31], [10.07, 9.62, 0.47], [3.11, 1.95, 1.96], [9.29, 6.53, 0.99], [6.34, 8.47, 8.58], [7.73, 0.31, 3.95], [4.34, 3.92, 11.23], [6.92, 2.4, 9.73], [3.81, 6.64, 4.19], [0.11, 5.41, 2.64], [0.11, 0.77, 0.37], [6.82, 8.64, 0.58]]}}, "density": {"method": "The volume that VASP's r²SCAN gave after the learned potential's quench.", "known_error": "Against 31 measured amorphous metals it was 3% high on average, and its root-mean-square error in a change was 9%.", "g_per_cm3": 7.04}, "resistivity": {"method": "Calculated by the Kubo–Greenwood formula, in r²SCAN without spin, by our plane-wave PAW DFT code, at 500 eV on a shifted 3×3×3 mesh. The formula's delta function is broadened to a half-width of 0.1 eV at 1/e of its height. The conductivity is averaged over the axes. The structure is VASP's relaxed one, with no thermal motion, so the temperature enters only by the Fermi function. Spin–orbit coupling, localisation beyond the cell, and a real sample's impurities, voids and surfaces are left out.", "known_error": "It narrowly missed our bar on 93 measured amorphous metals with under 40% of Mn, Fe and Co. It was about 10% low on average, and the root-mean-square error of the logarithm was 26% (32% among films), against 53% for one constant. By a split made afterwards, the 71 that are based on transition metals give 21% against 28%, with 83% of clearly different pairs in the right order, where our bar is 85%. All ten that measure over 300 µΩ cm came out at 0.4 to 0.7 of that. Only one of the 93 held nitrogen, and none was a boride or phosphide of an early transition metal.", "cautions": ["Some of these results are doubtful; see the notes after them."], "at_300_k_microohm_cm": 174.0, "at_other_broadenings_microohm_cm": {"0.05 eV": 182.0, "0.2 eV": 168.0, "0.4 eV": 160.0}, "notes_on_the_results": {"cautions": ["In this cell, the program found no broadening at which the conductivity is level at 300 K.", "Among the checked alloys that were calculated at 100 to 200 µΩ cm, one constant did as well as this method (22%), so a small difference from another such alloy may not be real."]}}, "density_of_states": {"method": "Our sums over the same levels, in r²SCAN without spin, by our plane-wave PAW DFT code, each broadened by exp(−x²/s²) with s = 0.15 eV, and counting both spins.", "known_error": "It wasn't checked against measurements. A measured Sommerfeld coefficient is larger than the bare one, by the electrons' coupling to vibrations and spins.", "at_the_fermi_level_per_ev_and_atom": 0.92}, "run_times": ["r²SCAN ground state and Kubo–Greenwood sums in our DFT code (101 atoms): 360 s on 16 vCPUs (AMD EPYC)."]}